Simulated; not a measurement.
{"formula": "MgPtTeO6", "space_group": "P4_2nm", "property": "band gap under pressure", "method": {"name": "r²SCAN, from cells of slightly less and more volume with the shape and atoms relaxed, at 0 K", "program": "dft", "known_error": "In our tests of r²SCAN on nine mostly stiff crystals without moments, the gap's dE/d ln V was on average 1.0 eV from the measured one and its dE/dP 7 meV per GPa, though a soft crystal's error per GPa can be many times that."}, "notes": ["The slopes leave out spin–orbit coupling, which can change them."], "caution": "The crystal's structure or ground state is in some doubt; see the notes after the results.", "values": {"gap_slope_with_pressure_meV_per_GPa": 31.5, "gap_slope_with_log_volume_eV": -6.22, "least_direct_gap_slope_with_log_volume_eV": -6.22, "hydrostatic_bulk_modulus_GPa": 197}, "structure": {"cell": {"a": 4.604, "c": 9.237}, "sites": [["Mg", "2a", 0, 0, 0], ["Pt", "2a", 0, 0, 0.3313], ["Te", "2a", 0, 0, 0.6673], ["O", "4c", 0.1887, 0.1887, 0.5034], ["O", "4c", 0.1921, 0.1921, 0.8272], ["O", "4c", 0.201, 0.201, 0.165]], "relaxed_in": "r²SCAN", "starting_structure": "a guess, made by putting other elements into another crystal's structure, and relaxing or resizing it with learned potentials"}, "ground_state": {"method": "r²SCAN", "program": "dft", "energy_above_hull_meV_per_atom": 0, "band_gap_eV": 1.09, "band_gap_with_spin_orbit_eV": 1.17, "magnetic_order": "none"}, "notes_on_the_results": {"notes": ["With 2% less and more volume (steps of 0.02 in ln V), and the shape and atoms relaxed, the pressure changes by +4.14 and −3.76 GPa, which is a bulk modulus of 197 GPa. Each 1% of volume changes a by 0.38% and c by 0.23%.", "The r²SCAN gap changes by +127 meV when squeezed and by −122 meV when stretched, so dE/d ln V is −6.22 eV and dE/dP is 31.5 meV per GPa.", "The gap stays direct, so the least direct gap has nearly the same slope.", "The remaining notes are on the crystal's structure and ground state.", "In our tests on compounds of Rh, Ir, Pd, Pt or Au with oxygen or a halogen, so narrow a gap in r²SCAN was typically 45 to 65% narrower than HSE06's, which may itself be too wide."]}, "run_times": {"this_property": ["r²SCAN relaxation in a fixed cell, 5 runs (18 atoms, 192 k-points): from 10 s (2 steps) to 16 s (5 steps) on 16 vCPUs (AMD EPYC), summing to 63 s.", "r²SCAN single point with band energies, 3 runs (18 atoms, 75 k-points, bands at 31 k-points): 12 to 16 s each on 4 vCPUs (AMD EPYC), summing to 41 s.", "Together these used 20 vCPU-minutes."]}}